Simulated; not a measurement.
{"formula": "NiGaF6", "space_group": "R-3", "property": "effective masses", "method": {"name": "r²SCAN+U without spin–orbit coupling or phonons, as the bare bands' conductivity masses, averaged over each edge's carriers at 300 K", "program": "The DFT code and BoltzTraP2 26.3.1"}, "notes": ["A carrier's mass is the harmonic mean over directions.", "The distance to the next band is the least at one k-point, among the states within 0.1 eV of the edge.", "The moments are held in their order, which a real crystal may have lost at 300 K. Another order, even of nearly the same energy, can halve or double a heavy mass.", "Values are capped at 50 mₑ. A heavier mass is only rough, and the interpolation's noise can make it far too light.", "These masses can depend strongly on the U, and with the same U two codes differed by a quarter in one of our tests. Real carriers in such a crystal may hop as small polarons, which are left out.", "The remaining notes are on the crystal's structure and ground state.", "In our tests on five chlorides and bromides, the gap in r²SCAN with a U was up to 1.5 eV too narrow. We have tested no fluoride, whose gap may be several eV too narrow.", "r²SCAN+U can choose the wrong magnetic order, or give one to a crystal that really has none."], "caution": "Some of these results are doubtful; see the notes after them.", "structure": {"cell": {"a": 4.913, "c": 13.057}, "sites": [["Ni", "3a", 0, 0, 0], ["Ga", "3b", 0, 0, 0.5], ["F", "18f", -0.0007, 0.3722, 0.7502]], "relaxed_in": "r²SCAN+U (U = 2.4 eV on Ni)", "starting_structure": "a calculated one, made by putting other elements into a structure from the Materials Project or the Crystallography Open Database and relaxing it with the learned potential PET-OMat"}, "values": {"electron_mass_mₑ": 23, "electron_masses_by_direction_mₑ": {"in the ab plane": 16, "along c": "over 50"}, "electron_density_of_states_mass_mₑ": 12, "effective_density_of_conduction_states_at_300_K_per_cm3": 1.1e+21, "distance_to_the_next_conduction_band_of_its_spin_eV": 1.42, "hole_mass_mₑ": 5.3, "hole_masses_by_direction_mₑ": {"in the ab plane": 6.5, "along c": 3.9}, "hole_density_of_states_mass_mₑ": 10, "effective_density_of_valence_states_at_300_K_per_cm3": 8.1e+20, "distance_to_the_next_valence_band_of_its_spin_eV": 0.01}, "ground_state": {"method": "r²SCAN+U", "program": "dft", "energy_above_hull_meV_per_atom": 31, "magnetic_order": "antiferromagnetic"}, "notes_on_the_results": {"notes": ["Electrons: 15.5 mₑ in the ab plane and 300 along c, with a harmonic mean of 22.7. Their density-of-states mass, with all bands and valleys, is 12.2 mₑ. At the edge's own wavevector, the next band of its spin lies 1.74 eV higher. Among the states within 0.1 eV of the edge, that vertical distance falls to about 1.42 eV.", "The gap of these bands, 1.70 eV, is well under HSE06's, 3.45, but HSE06 can overstate the gaps of such compounds, so either may be the nearer.", "The magnetic cell is twice as large as the crystal's primitive cell. That folds the bands, so the next band can be the same one, brought from another wavevector."], "on_the_method": {"known_error": "We have no test on magnets or on bands as narrow as its electrons' and holes', whose masses depend strongly on the functional and the U, and whose real carriers often hop as small polarons."}}, "run_times": {"this_property": ["r²SCAN+U single point with band energies, 5 runs (16 atoms, 256 k-points, spin-polarised): from 13 s (bands at 58 k-points) to 34 s (bands at 320 k-points) on 16 vCPUs (AMD EPYC), summing to 2.2 min.", "BoltzTraP2, band interpolation and Boltzmann transport (16 atoms, 20 bands, 479 irreducible k-points): 13 s on 4 vCPUs (Intel Xeon).", "Together these used 36 vCPU-minutes."]}}